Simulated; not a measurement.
{"formula": "Cu2Zn3(SO4)2(OH)6·4H2O", "space_group": "P-1", "property": "electric field gradients and quadrupole couplings", "method": {"name": "r²SCAN+U (U = 3 eV on Cu)", "program": "dft", "known_error": "In our tests on 74 crystals, none a known magnet or with a U, 83 quadrupole couplings lay typically 10% from the measured ones, but small ones can be far off, and in four salts with nearly degenerate d orbitals Fe's Mössbauer splittings were mostly 1.6 to 3 times too large."}, "notes": ["The gradients are for atoms at rest. Vzz is the tensor's principal value of largest size. A coupling is the size of eQVzz/h, for the isotope's tabulated quadrupole moment Q (Stone, IAEA, INDC(NDS)-0833, 2021). A site's number counts its element's sites in the structure's order.", "The gradients are those of the magnetic state, whose order, uneven filling of the orbitals or slight distortion can give a site a gradient or an asymmetry that the structure's symmetry forbids. Where it makes a site's atoms differ, the largest is given. An NQR line leaves out the hyperfine field of that order, which would split it.", "Our tests had no ²H. Where water or a CH₃, NH₃ or NH₄ group turns, a measured coupling is an average, and can be far smaller.", "The remaining notes are on the crystal's structure and ground state.", "In our tests on ten oxides and oxychlorides of divalent Cu, the gap in r²SCAN with a U missed measured ones by 0.4 eV on average, and was from 1.0 too narrow to 0.4 too wide.", "r²SCAN+U can choose the wrong magnetic order, or give one to a crystal that really has none."], "caution": "Some of these results are doubtful; see the notes after them.", "structure": {"cell": {"a": 5.387, "b": 6.343, "c": 10.491, "alpha": 94.89, "beta": 89.27, "gamma": 90.38}, "sites": [["Cu", "1a", 0, 0, 0], ["Cu", "1c", 0, 0.5, 0], ["Zn", "1b", 0, 0, 0.5], ["Zn", "2i", 0.4892, 0.7499, 0.0048], ["H", "2i", 0.107, 0.7877, 0.1803], ["H", "2i", 0.1852, 0.3335, 0.6371], ["H", "2i", 0.2169, 0.647, 0.4341], ["H", "2i", 0.3239, 0.499, 0.8215], ["H", "2i", 0.3073, 0.9895, 0.8186], ["H", "2i", 0.3462, 0.7293, 0.5652], ["H", "2i", 0.4158, 0.1987, 0.5864], ["S", "2i", 0.2293, 0.2976, 0.2801], ["O", "2i", 0.0683, 0.4725, 0.3334], ["O", "2i", 0.1361, 0.7658, 0.0892], ["O", "2i", 0.1481, 0.0953, 0.3281], ["O", "2i", 0.2077, 0.2756, 0.1376], ["O", "2i", 0.2439, 0.1894, 0.6183], ["O", "2i", 0.283, 0.7745, 0.4837], ["O", "2i", 0.32, 0.4846, 0.9125], ["O", "2i", 0.3214, 0.9966, 0.9105], ["O", "2i", 0.4904, 0.3464, 0.3134]], "relaxed_in": "r²SCAN+U (U = 3 eV on Cu)", "starting_structure": "a measured one from the Crystallography Open Database"}, "values": {"sites": {"Cu1": {"Vzz_1e21_V_per_m2": -15.0, "asymmetry": 0.06, "Vzz_axis": "at 87° to its shortest bond (to O)", "isotope": "63Cu", "quadrupole_coupling_size_MHz": 79.9, "highest_NQR_line_MHz": 40.0}, "Cu2": {"Vzz_1e21_V_per_m2": -15.9, "asymmetry": 0.13, "Vzz_axis": "at 86° to its shortest bond (to O)", "isotope": "63Cu", "quadrupole_coupling_size_MHz": 84.7, "highest_NQR_line_MHz": 42.5}, "Zn1": {"Vzz_1e21_V_per_m2": -1.45, "asymmetry": 0.18, "isotope": "67Zn", "quadrupole_coupling_size_MHz": 4.29, "highest_NQR_line_MHz": 1.28}, "Zn2": {"Vzz_1e21_V_per_m2": 4.59, "asymmetry": 0.61, "isotope": "67Zn", "quadrupole_coupling_size_MHz": 13.5, "highest_NQR_line_MHz": 3.82}, "H1": {"Vzz_1e21_V_per_m2": 4.3, "asymmetry": 0.01, "isotope": "2H", "quadrupole_coupling_size_MHz": 0.297, "highest_NQR_line_MHz": 0.224}, "H2": {"Vzz_1e21_V_per_m2": 3.76, "asymmetry": 0.1, "isotope": "2H", "quadrupole_coupling_size_MHz": 0.26, "highest_NQR_line_MHz": 0.201}, "H3": {"Vzz_1e21_V_per_m2": 3.0, "asymmetry": 0.11, "isotope": "2H", "quadrupole_coupling_size_MHz": 0.207, "highest_NQR_line_MHz": 0.161}, "H4": {"Vzz_1e21_V_per_m2": 4.15, "asymmetry": 0.02, "isotope": "2H", "quadrupole_coupling_size_MHz": 0.287, "highest_NQR_line_MHz": 0.216}, "H5": {"Vzz_1e21_V_per_m2": 4.3, "asymmetry": 0.03, "isotope": "2H", "quadrupole_coupling_size_MHz": 0.297, "highest_NQR_line_MHz": 0.225}, "H6": {"Vzz_1e21_V_per_m2": 3.03, "asymmetry": 0.11, "isotope": "2H", "quadrupole_coupling_size_MHz": 0.21, "highest_NQR_line_MHz": 0.163}, "H7": {"Vzz_1e21_V_per_m2": 3.28, "asymmetry": 0.12, "isotope": "2H", "quadrupole_coupling_size_MHz": 0.227, "highest_NQR_line_MHz": 0.177}, "S": {"Vzz_1e21_V_per_m2": 0.7, "asymmetry": 0.84, "isotope": "33S", "quadrupole_coupling_size_MHz": 1.17, "highest_NQR_line_MHz": 0.648}, "O1": {"Vzz_1e21_V_per_m2": 13.7, "asymmetry": 0.12, "isotope": "17O", "quadrupole_coupling_size_MHz": 8.48, "highest_NQR_line_MHz": 2.54}, "O2": {"Vzz_1e21_V_per_m2": 10.5, "asymmetry": 0.29, "isotope": "17O", "quadrupole_coupling_size_MHz": 6.51, "highest_NQR_line_MHz": 1.92}, "O3": {"Vzz_1e21_V_per_m2": 14.1, "asymmetry": 0.16, "isotope": "17O", "quadrupole_coupling_size_MHz": 8.7, "highest_NQR_line_MHz": 2.6}, "O4": {"Vzz_1e21_V_per_m2": 14.1, "asymmetry": 0.11, "isotope": "17O", "quadrupole_coupling_size_MHz": 8.72, "highest_NQR_line_MHz": 2.61}, "O5": {"Vzz_1e21_V_per_m2": -13.0, "asymmetry": 0.78, "isotope": "17O", "quadrupole_coupling_size_MHz": 8.06, "highest_NQR_line_MHz": 2.21}, "O6": {"Vzz_1e21_V_per_m2": -10.3, "asymmetry": 0.92, "isotope": "17O", "quadrupole_coupling_size_MHz": 6.39, "highest_NQR_line_MHz": 1.71}, "O7": {"Vzz_1e21_V_per_m2": 10.2, "asymmetry": 0.32, "isotope": "17O", "quadrupole_coupling_size_MHz": 6.34, "highest_NQR_line_MHz": 1.86}, "O8": {"Vzz_1e21_V_per_m2": 11.0, "asymmetry": 0.34, "isotope": "17O", "quadrupole_coupling_size_MHz": 6.82, "highest_NQR_line_MHz": 2.0}, "O9": {"Vzz_1e21_V_per_m2": 13.6, "asymmetry": 0.1, "isotope": "17O", "quadrupole_coupling_size_MHz": 8.45, "highest_NQR_line_MHz": 2.53}}}, "ground_state": {"method": "r²SCAN+U", "program": "dft", "energy_above_hull_meV_per_atom": 0, "magnetic_order": "ferrimagnetic"}, "notes_on_the_results": {"notes": ["By Löwdin's projections, Cu1's d orbitals hold 9.26 electrons, and dxy + dx²−y² − (dxz + dyz)/2 − dz² is −0.68, with z along the axis of Vzz; Cu2's d orbitals hold 9.25 electrons, and dxy + dx²−y² − (dxz + dyz)/2 − dz² is −0.68, with z along the axis of Vzz. These counts move charge from anions to cations, so they compare only between sites with like neighbours, and to about 0.03 electron. A positive imbalance makes Vzz more positive, but uneven p orbitals, which aren't counted, often outweigh it.", "Where the asymmetry is near 1, Vzz's sign and axis say little.", "The remaining notes are on the crystal's structure and ground state.", "Its opposed Cu moments are equal, as in an antiferromagnet, and it counts as ferrimagnetic only because no symmetry relates their sites.", "The electrons with a U may settle in several states, and this is the lowest that a search found in this cell."]}, "run_times": {"this_property": ["r²SCAN+U single point with electric field gradients (39 atoms, 120 k-points, spin-polarised): 93 s on 16 vCPUs (AMD EPYC).", "r²SCAN+U single point (39 atoms, 120 k-points, spin-polarised): 92 s on 16 vCPUs (AMD EPYC).", "Together these used 49 vCPU-minutes."]}}